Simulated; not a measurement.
{"film": "amorphous GeSe", "guest": "Cd", "method": "Plane-wave PAW DFT in our DFT code, at Γ, in fixed periodic cells with one added atom of the guest. Many starts were proposed by a learned potential, and r²SCAN found every structure here, with a cutoff of 330 eV, coarse grids and a held total spin. Energies are single points at those structures, with a free spin and the program's search for lower electronic states, in r²SCAN, r²SCAN+rVV10 and PBEsol at 570 eV, and in HSE06 and DD-PBE0 at 510 eV. (The cutoffs are smooth, and the program's warnings quote their upper ends, 10% higher.) Another method may prefer another site, spin or path than r²SCAN's. DD-PBE0 is PBE0 with 1/ε∞ of exact exchange, here 0.11. A full shell with a wide gap was tested for a magnetic state only in r²SCAN. There is no spin–orbit coupling, and no thermal or zero-point term. A cell's highest filled and lowest empty Kohn–Sham levels are given where they lie at the guest, shifted for its images, which can put them outside the gap.", "cells": "The film is modelled by 6 periodic cells, with no surface, which were chosen from 10 for a low energy and a wide gap. First a learned NEP potential quenched them from the melt at a median rate of about 0.5 K/ps under 0.3 GPa, and the learned PET-MAD-S 1.6 annealed those. r²SCAN, in an earlier build of our DFT code, then aged each by keeping whichever of over 100 local disturbances lowered it, and r²SCAN+rVV10 relaxed it to zero stress. This record uses 2 of them.", "check_against_measurements": "We found no measured energy of solution or charge level to check these against. In As₂Se₃, cells with Cu, Ag or Au are stablest at −1 at mid-gap, while tracers of all three drift as about +1 in the real glass. In HSE06, +1 lies under 0.1 eV higher (4% of the gap or less). The guest's Bader charge is nearly the same at both, so the glass holds the two further electrons. Ten ions' bonds in silica, two silicate glasses and As₂Se₃ were a mean of 3.7% from those in X-ray absorption, and mostly too long, which missed our mark of 3%. The measured ions have compensating charges nearby, which these lack, and six are in a glass of another composition.", "known_errors": "Cells scatter by a median 0.14 eV, and in 10 trials another seed's first search moved the stablest energy by a mean of 0.15 eV (each about 6% of a typical one), and at worst by 0.65 eV. In cells four times as large, 9 energies at charge +1 moved by a mean of 0.02 eV (about 1%), 16 at +2 by 0.10 eV (2%), and 10 at higher charges by 0.25 eV (5%), and at worst by 0.53 eV. About a tenth of charged sites have a potential that is centred away from the guest, and can be further off. VASP's r²SCAN, at the same structures, differed from 21 energies of solution by a mean of 0.04 eV (1.5%). A search twice as hard found a site over 0.1 eV lower for 16 of 81 charges, and ended that much higher for 3. Real films have rarer and deeper sites, and other defects, than a few small cells do, and their density may differ.", "film_alone": {"atoms_in_a_cell": {"Ge": 52, "Se": 52}, "density_g_per_cm3": 4.72, "r²SCAN_permittivity_at_Γ_as_a_median_of_three_cells": {"static": 15.19, "optical": 8.98}, "gap_at_Γ_eV": {"r²SCAN": 0.98, "r²SCAN+rVV10": 0.97, "PBEsol": 0.78, "HSE06": 1.33, "DD-PBE0": 1.3}}, "definitions": "An energy of solution is that of moving one atom from its own crystal (hcp Cd, relaxed in each semilocal method on a dense mesh), or from the vacuum, to the lowest site found in a cell. Any electrons go to or from the middle of that method's gap. A real contact sets another Fermi level, and each eV higher adds the charge × 1 eV, so a negative energy needn't mean that the metal dissolves. A charge is the whole cell's, and needn't be the guest's oxidation state. Its images are corrected by Kumagai and Oba's scheme. Charges from 0 to +2 were tried. A learned potential relaxed over 100 starts in a cell, in its voids and its bonds, and at each charge r²SCAN relaxed the lowest few and some others. The guest replaces no atom, so a slow reaction with the film could end lower. A charge has values only if r²SCAN leaves no loose electron, hole or spin in the film in at least half of the cells, though the film's own bonds may take up or give a pair of electrons. A level under 0 or over the gap lies in a band. Two of the film's atoms count as bonded up to 0.33 Å over their covalent radii's sum, unless both are Si, Ge, B or P and they share two or more N, O or C neighbours. A bond is listed as broken or made only if their distance also changes by over 0.5 Å, and a metal's contacts with metals, Si or Ge aren't listed.", "stablest_charge_at_mid-gap": {"r²SCAN": "0", "r²SCAN+rVV10": "0", "PBEsol": "0", "HSE06": "0", "DD-PBE0": "0"}, "its_mean_energy_of_solution_eV": {"from_its_crystal": {"r²SCAN": -0.51, "r²SCAN+rVV10": -0.62, "PBEsol": -0.56}, "from_the_free_atom": {"r²SCAN": -1.58, "r²SCAN+rVV10": -1.95, "PBEsol": -1.76, "HSE06": -1.32, "DD-PBE0": -1.16}}, "mean_charge_levels_over_the_valence_edge_eV": {"r²SCAN": {"+2/0": 0.28}, "r²SCAN+rVV10": {"+2/0": 0.27}, "PBEsol": {"+2/0": 0.22}, "HSE06": {"+2/0": 0.49}, "DD-PBE0": {"+2/0": 0.48}}, "methods_agree_on": {"the_stablest_charge": true, "the_sign_from_its_crystal": true, "the_sign_from_the_free_atom": true}, "by_charge": {"0": {"mean_from_its_crystal_eV": {"r²SCAN": -0.51, "r²SCAN+rVV10": -0.62, "PBEsol": -0.56}, "mean_from_the_free_atom_eV": {"r²SCAN": -1.58, "r²SCAN+rVV10": -1.95, "PBEsol": -1.76, "HSE06": -1.32, "DD-PBE0": -1.16}, "r²SCAN_lowest_sites": {"cell 1": {"from_its_crystal_eV": -0.51, "film's_bonds_changed": {"broken": {"Ge–Se": 3}, "made": {"Ge–Ge": 1, "Ge–Se": 1}}, "neighbours_Å": "Ge 2.62, Se 2.64, Se 2.78, Se 2.92, Se 3.21", "guest's_Bader_charge_e": 0.73, "cell's_moment_μB": 0, "atoms_within_3.6_Å_of_the_guest_xyz": "Ge 0.68 -2.11 1.41; Se -2.16 1.45 0.46; Se 1.94 0.15 -2.00; Se 1.26 1.67 2.04; Se -2.29 -2.13 -0.74; Ge -0.86 2.86 1.86"}, "cell 2": {"from_its_crystal_eV": -0.52, "film's_bonds_changed": {"broken": {"Ge–Se": 1}}, "neighbours_Å": "Ge 2.60, Se 2.67, Se 2.79, Se 2.89, Ge 3.12", "guest's_Bader_charge_e": 0.63, "cell's_moment_μB": 0, "atoms_within_3.6_Å_of_the_guest_xyz": "Ge -1.33 1.53 -1.62; Se 1.94 -1.34 1.26; Se -1.50 0.76 2.24; Se 1.48 2.47 0.25; Ge -1.46 -2.75 0.20; Ge 1.09 -3.16 -0.14; Se 1.63 -1.99 -2.26"}}}, "+2": {"mean_from_its_crystal_eV": {"r²SCAN": -0.1, "r²SCAN+rVV10": -0.19, "PBEsol": -0.22}, "mean_from_the_free_atom_eV": {"r²SCAN": -1.17, "r²SCAN+rVV10": -1.52, "PBEsol": -1.42, "HSE06": -0.96, "DD-PBE0": -0.82}, "r²SCAN_lowest_sites": {"cell 1": {"from_its_crystal_eV": -0.15, "charge_correction_in_that_eV": 0.31, "film's_bonds_changed": "none", "neighbours_Å": "Ge 2.63, Se 2.64, Se 2.66, Se 2.68", "guest's_Bader_charge_e": 0.73, "cell's_moment_μB": 0, "atoms_within_3.6_Å_of_the_guest_xyz": "Ge 0.49 -2.58 0.05; Se 1.31 0.88 -2.11; Se -2.64 0.33 0.01; Se 0.31 -0.08 2.66"}, "cell 2": {"from_its_crystal_eV": -0.05, "charge_correction_in_that_eV": 0.37, "film's_bonds_changed": "none", "neighbours_Å": "Se 2.66, Se 2.74, Se 2.75, Se 2.90, Se 2.91", "guest's_Bader_charge_e": 0.85, "cell's_moment_μB": 0, "atoms_within_3.6_Å_of_the_guest_xyz": "Se 2.47 0.81 -0.54; Se -2.55 0.82 0.56; Se -0.27 -2.68 -0.54; Se -1.24 0.56 -2.57; Se 0.17 -0.89 2.77; Ge 0.31 -3.10 1.77"}}}}, "charges_with_no_value": {"+1": "In r²SCAN a hole lies in the film, or in a new bond between its anions, in most or all of the cells."}, "doubts": ["Some of these results are doubtful; see the notes after them."], "notes_on_the_results": {"doubts": ["No lower charge than the stablest was tried."]}, "run_times": ["the guest's starting places, by geometry alone, 2 runs: 11 s each on 4 vCPUs (AMD EPYC 9755).", "relaxations with a learned potential, and not DFT, 12 runs (105 atoms): 3 to 18 s each on one shared H100.", "relaxations at each charge, in r²SCAN at the searches' cutoff, in our DFT code, 2 runs (105 atoms): 65 to 84 s each on one H100.", "single points in r²SCAN, then r²SCAN+rVV10, then PBEsol, with the search for lower states, in our DFT code, 6 runs (104 to 105 atoms): 242 to 607 s each on 8 vCPUs (AMD EPYC, AMD EPYC 9755).", "single points in HSE06, then DD-PBE0, with the search for lower states, in our DFT code, 2 runs (104 atoms): 42 to 49 s each on one H200.", "single points in HSE06, then DD-PBE0, with the search for lower states, in our DFT code, 4 runs (105 atoms): 45 to 49 s each on one H100.", "relaxations of the film with the guest taken out, in r²SCAN at the searches' cutoff, in our DFT code, 2 runs (104 atoms): 287 to 728 s each on 4 vCPUs (AMD EPYC 9755).", "the free atom in r²SCAN, in our DFT code (1 atoms): 21 s on 8 vCPUs (AMD EPYC).", "the free atom in r²SCAN+rVV10, in our DFT code (1 atoms): 33 s on 8 vCPUs (AMD EPYC).", "the free atom in PBEsol, in our DFT code (1 atoms): 8 s on 8 vCPUs (AMD EPYC).", "the free atom in HSE06, in our DFT code (1 atoms): 29 s on 8 vCPUs (AMD EPYC).", "the free atom in DD-PBE0, in our DFT code (1 atoms): 43 s on 8 vCPUs (AMD EPYC 9755).", "the guest's own crystal, relaxed in r²SCAN, in our DFT code (2 atoms): 21 s on 8 vCPUs (AMD EPYC).", "the guest's own crystal, relaxed in r²SCAN+rVV10, in our DFT code (2 atoms): 26 s on 8 vCPUs (AMD EPYC).", "the guest's own crystal, relaxed in PBEsol, in our DFT code (2 atoms): 16 s on 8 vCPUs (AMD EPYC)."]}